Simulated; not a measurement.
{"material": "amorphous SiO₂/largely crystalline HfO₂ with an oxide layer of La, at 10.9×10¹⁴ cations/cm²", "family": "thinner and thicker dipole layers between amorphous silica and largely crystalline hafnia", "design": {"dopant": "La", "codopant": null, "share": 50, "cations": 12}, "added_cations_1e14_per_cm2": {"La": 10.88}, "method": "Learned potentials made this structure. NEP89 quenched the two films, and PET-MAD relaxed them, and then, with every mass set to 25 u, melted the middle of the stack at 5000 K, held it at 3200 K for 4.5 ps, cooled it to 1400 K in 9 ps and then to 100 K, and relaxed it. r²SCAN at 500 eV (PAW, Γ point, dipole correction) then relaxed it for up to 12 steps, towards 0.12 eV/Å. Atoms tagged 0 stayed where the potentials put them, and those tagged 2 moved as one body. The undoped stacks' and crystalline oxides' values were calculated beforehand in the DFT code, with the same PAW files. A threshold shift is the vacuum step of a blank, which is the same stack with a layer of HfO₂, less this stack's. The blank's layer has as many cations as this one. What HSE06 adds to the blank is taken from a blank with eight. No cell was tested for whether bonds still join the silica to the hafnia.", "check_against_measurements": "At this dose the method failed its check. With La, Al and Y, mean shifts from the blank were 0.37 V off, where predicting no shift gives 0.29, though the three came out in the measured order. From the stack with no layer, which wasn't the check's zero, they were 0.20 V off. The measured values were interpolated or scaled from other doses, and the other elements and quantities are unchecked at this one. Measured with La alone, in other stacks: −55 mV for each 10¹⁴/cm² (Suarez-Segovia et al., IEEE Electron Device Letters), and −0.35 V from a cap of unknown dose (Sato et al., VLSI Symposium 2008).", "limits": "There is no silicon channel, gate metal or fixed charge, and the layer was put at the interface by hand. The potentials have no explicit long-range electrostatics. PET-MAD's energies favour large dipoles more than r²SCAN's do, so it probably exaggerates differences between layers. The slab's free faces can set its gap. The melt's height is fixed by an assumed volume for each oxide, which the added thickness mostly repeats.", "note": "This is one small glass. Its step scatters from glass to glass by 0.6 to 1.2 V, depending on the layer, so only the mean of many is a prediction. A state's shares are as the DFT code divides it among the atoms, and another division would give other shares.", "zero_of_the_shifts": "The blank only adds HfO₂ to HfO₂, which should shift nothing, yet its vacuum step lies 0.41 ± 0.05 V from that of the stack with no layer, for an unknown cause. So the zero of these shifts is unsure by about that much, and those from the blank were mostly more negative than the measured ones.", "threshold_shift_of_all_cells_V": {"mean": -0.911, "standard_error": 0.063, "cells": 128, "mean_from_the_stack_with_no_layer": -0.501}, "r2SCAN": {"vacuum_step_hafnia_less_silica_eV": -0.867, "slab_gap_eV": 3.699, "highest_filled_state_shares": {"Si": 0.0, "O": 0.91, "Hf": 0.01, "La": 0.08}, "lowest_empty_state_shares": {"Si": 0.03, "O": 0.51, "Hf": 0.04, "La": 0.42}, "threshold_shift_V": -0.636, "largest_force_left_eV_per_angstrom": 0.858, "dopants": {"La": {"effective_coordination_number": 5.15, "oxygen_bond_angstrom": 2.442, "share_of_its_oxygens_on_Si": 0.28, "share_of_its_oxygens_on_Hf": 0.64}}, "Si_O_Si_bridges": 43, "oxygens_on_one_Si": 10, "O_O_bonds": 0}, "structure_from_the_learned_potentials": {"cell_angstrom": [10.5, 10.5, 31.0], "elements": "Si O O Si O O Si O O O O O O O O O O O Si Si O Si O O O O Si Si O O Si O O Si Si O Si O Si Si O O O O Si Si O O O O O O O Si Si O O O Si Si Si O O Si O O O Si O O O Si O O O O Hf O O O O Hf O O O O Hf O O O O O O Hf O Hf O O Hf O O O O Hf Hf Hf Hf Hf O Hf Hf Hf Hf O Hf Hf Hf O Hf O O O O Hf O Hf O O O O O O O O O O Hf O O Hf O Hf O O O La O O La La O O La La O O La O La O La O O O La O O La O O O O La La", "tags": "001001101000110110010000100110111011001001111000011011011100100101110101111211211112112222121222212212221121211121221122111221112212122211222112111111111111111111111111111111", "positions_angstrom": [[9.808, 4.388, 6.04], [6.827, 3.411, 7.834], [9.672, 6.594, 11.972], [0.954, 9.727, 6.488], [6.502, 7.398, 5.492], [4.942, 6.62, 9.887], [3.011, 4.499, 9.191], [2.878, 5.903, 8.396], [8.62, 7.543, 9.81], [0.759, 0.532, 5.502], [5.803, 4.938, 6.044], [9.678, 7.114, 7.496], [6.8, 10.126, 13.887], [10.003, 1.363, 11.976], [9.866, 4.404, 7.655], [3.112, 8.377, 9.312], [7.375, 1.498, 11.588], [4.779, 7.23, 7.329], [6.358, 0.833, 6.476], [8.747, 0.638, 11.221], [8.28, 4.0, 5.646], [10.03, 7.358, 5.932], [0.396, 3.266, 5.548], [7.738, 0.859, 7.374], [6.082, 4.254, 10.333], [0.888, 8.255, 5.806], [6.811, 3.658, 6.238], [10.026, 7.064, 10.505], [2.387, 10.074, 11.281], [4.859, 0.7, 7.192], [0.101, 4.308, 9.083], [2.748, 7.576, 11.888], [5.352, 5.543, 12.461], [3.263, 0.778, 7.626], [5.798, 3.249, 9.074], [3.429, 4.733, 10.765], [3.914, 7.117, 8.672], [10.159, 9.804, 7.51], [5.906, 0.97, 11.025], [6.037, 6.415, 6.687], [4.265, 3.652, 8.653], [0.348, 3.825, 12.723], [5.908, 1.694, 9.562], [1.625, 3.759, 8.94], [7.084, 9.283, 12.555], [0.844, 1.93, 6.352], [7.196, 6.24, 7.846], [6.655, 10.052, 5.495], [10.175, 5.834, 5.366], [1.852, 2.116, 11.319], [0.158, 5.788, 9.716], [2.39, 1.992, 6.916], [0.656, 8.25, 10.423], [2.954, 1.046, 10.815], [7.415, 8.677, 5.889], [8.569, 9.684, 11.923], [10.035, 3.275, 10.22], [3.163, 0.97, 9.228], [9.21, 0.554, 8.021], [8.287, 7.394, 8.264], [0.334, 2.752, 11.569], [6.299, 2.237, 5.631], [8.869, 8.301, 5.244], [2.241, 8.515, 10.701], [10.222, 1.77, 7.552], [3.309, 0.485, 17.147], [6.015, 9.861, 11.338], [4.974, 5.348, 10.928], [7.6, 8.695, 7.531], [9.015, 0.495, 9.632], [2.43, 9.941, 7.156], [3.87, 0.618, 15.578], [6.544, 10.354, 22.113], [8.58, 8.886, 19.481], [3.244, 5.933, 14.164], [6.324, 8.956, 25.744], [10.312, 3.785, 20.568], [6.811, 7.714, 21.294], [2.825, 8.959, 25.746], [6.803, 3.713, 14.506], [0.132, 9.102, 17.884], [8.252, 9.287, 21.445], [7.947, 9.456, 17.04], [4.57, 6.554, 23.742], [8.178, 0.668, 20.278], [4.989, 5.9, 19.932], [4.568, 2.556, 25.318], [9.822, 6.518, 25.703], [1.072, 9.278, 23.933], [2.822, 3.704, 25.756], [3.055, 1.751, 14.742], [6.32, 1.263, 25.689], [6.23, 5.328, 22.162], [2.822, 10.393, 24.212], [1.064, 1.308, 23.733], [6.324, 10.394, 24.216], [4.568, 1.303, 23.732], [0.977, 8.354, 14.266], [9.823, 10.398, 24.219], [9.824, 8.961, 25.751], [8.073, 3.847, 20.663], [4.573, 9.276, 23.927], [8.072, 1.307, 23.737], [4.574, 7.81, 25.322], [0.928, 1.038, 21.475], [7.696, 1.998, 21.641], [1.07, 2.556, 25.323], [4.946, 1.393, 18.163], [6.317, 3.705, 25.746], [1.017, 6.662, 21.638], [8.025, 5.974, 21.429], [9.184, 0.133, 18.491], [8.075, 7.81, 25.323], [4.242, 8.701, 20.84], [6.32, 5.144, 24.222], [2.821, 5.145, 24.228], [4.845, 6.934, 21.582], [2.891, 5.813, 21.964], [1.073, 7.812, 25.328], [9.82, 1.265, 25.693], [9.503, 7.555, 21.485], [9.761, 2.284, 21.793], [10.483, 6.522, 17.41], [9.822, 5.148, 24.229], [8.075, 6.556, 23.741], [4.453, 5.558, 17.903], [1.268, 8.082, 20.25], [1.599, 2.934, 21.014], [8.073, 4.03, 23.936], [8.076, 9.279, 23.93], [5.46, 3.302, 18.474], [2.822, 6.517, 25.699], [3.637, 1.323, 19.714], [2.818, 1.263, 25.684], [1.071, 4.031, 23.941], [6.325, 6.514, 25.693], [10.078, 7.428, 19.135], [2.779, 0.206, 22.018], [4.568, 4.027, 23.931], [8.07, 2.558, 25.323], [9.82, 3.707, 25.755], [4.683, 0.231, 21.147], [10.056, 3.566, 18.611], [1.068, 6.559, 23.745], [3.602, 4.55, 16.398], [4.353, 7.716, 13.6], [9.889, 10.222, 22.162], [6.366, 5.936, 17.364], [1.253, 4.607, 17.488], [9.665, 8.232, 15.746], [5.711, 2.135, 21.242], [5.36, 1.203, 16.05], [3.908, 3.669, 20.726], [1.243, 0.027, 13.868], [3.972, 7.52, 17.835], [9.472, 6.092, 14.655], [1.048, 6.125, 13.367], [4.389, 1.378, 11.564], [2.512, 9.295, 18.713], [5.627, 10.331, 19.171], [6.479, 8.107, 18.438], [0.43, 0.584, 19.595], [9.917, 5.188, 22.124], [0.581, 5.66, 19.956], [7.707, 4.108, 18.195], [6.839, 7.73, 12.888], [8.318, 6.235, 19.418], [7.879, 5.419, 13.266], [8.23, 1.68, 17.551], [3.66, 9.732, 14.774], [9.91, 0.139, 15.055], [2.889, 4.608, 18.919], [4.477, 3.858, 14.451], [7.75, 1.134, 15.318]]}, "structure_after_r2SCAN": {"cell_angstrom": [10.5, 10.5, 31.0], "elements": "Si O O Si O O Si O O O O O O O O O O O Si Si O Si O O O O Si Si O O Si O O Si Si O Si O Si Si O O O O Si Si O O O O O O O Si Si O O O Si Si Si O O Si O O O Si O O O Si O O O O Hf O O O O Hf O O O O Hf O O O O O O Hf O Hf O O Hf O O O O Hf Hf Hf Hf Hf O Hf Hf Hf Hf O Hf Hf Hf O Hf O O O O Hf O Hf O O O O O O O O O O Hf O O Hf O Hf O O O La O O La La O O La La O O La O La O La O O O La O O La O O O O La La", "tags": "001001101000110110010000100110111011001001111000011011011100100101110101111211211112112222121222212212221121211121221122111221112212122211222112111111111111111111111111111111", "positions_angstrom": [[9.808, 4.388, 6.04], [6.827, 3.411, 7.834], [9.662, 6.552, 11.979], [0.954, 9.727, 6.488], [6.502, 7.398, 5.492], [4.944, 6.614, 9.883], [3.002, 4.495, 9.177], [2.878, 5.903, 8.396], [8.592, 7.511, 9.812], [0.759, 0.532, 5.502], [5.803, 4.938, 6.044], [9.678, 7.114, 7.496], [6.35, 9.984, 13.469], [9.9, 1.446, 11.946], [9.866, 4.404, 7.655], [3.071, 8.352, 9.308], [7.25, 1.481, 11.556], [4.779, 7.23, 7.329], [6.358, 0.833, 6.476], [8.664, 0.694, 11.192], [8.28, 4.0, 5.646], [10.03, 7.358, 5.932], [0.396, 3.266, 5.548], [7.738, 0.859, 7.374], [6.091, 4.244, 10.317], [0.888, 8.255, 5.806], [6.811, 3.658, 6.238], [10.001, 7.052, 10.526], [2.222, 10.074, 11.176], [4.859, 0.7, 7.192], [0.102, 4.321, 9.081], [2.558, 7.564, 11.852], [5.349, 5.526, 12.43], [3.263, 0.778, 7.626], [5.785, 3.247, 9.058], [3.44, 4.703, 10.743], [3.914, 7.117, 8.672], [10.159, 9.804, 7.51], [5.842, 0.866, 10.876], [6.037, 6.415, 6.687], [4.265, 3.652, 8.653], [0.302, 3.881, 12.666], [5.878, 1.691, 9.493], [1.617, 3.772, 8.889], [7.008, 9.18, 12.258], [0.844, 1.93, 6.352], [7.196, 6.24, 7.846], [6.655, 10.052, 5.495], [10.175, 5.834, 5.366], [1.816, 2.148, 11.204], [0.135, 5.8, 9.688], [2.39, 1.992, 6.916], [0.545, 8.279, 10.346], [2.869, 1.0, 10.795], [7.415, 8.677, 5.889], [8.539, 9.734, 11.921], [10.024, 3.274, 10.188], [3.163, 0.974, 9.21], [9.21, 0.554, 8.021], [8.287, 7.394, 8.264], [0.339, 2.783, 11.542], [6.299, 2.237, 5.631], [8.869, 8.301, 5.244], [2.12, 8.512, 10.653], [10.222, 1.77, 7.552], [2.501, 0.159, 16.6], [6.126, 9.76, 10.915], [4.96, 5.331, 10.908], [7.6, 8.695, 7.531], [8.973, 0.512, 9.623], [2.43, 9.941, 7.156], [3.046, 0.527, 15.062], [5.123, 10.0, 21.71], [7.157, 8.582, 19.11], [3.273, 6.002, 14.014], [4.914, 8.558, 25.298], [8.893, 3.413, 20.026], [5.38, 7.354, 20.866], [1.416, 8.561, 25.3], [6.35, 3.625, 14.705], [-1.221, 8.796, 17.58], [6.81, 8.937, 21.083], [6.7, 9.118, 16.627], [3.161, 6.155, 23.296], [6.805, 0.308, 19.986], [3.477, 5.671, 19.342], [3.159, 2.157, 24.872], [8.412, 6.119, 25.257], [-0.338, 8.88, 23.487], [1.412, 3.306, 25.31], [2.102, 1.612, 14.321], [4.91, 0.864, 25.243], [4.791, 4.968, 21.688], [1.413, 9.995, 23.767], [-0.345, 0.909, 23.287], [4.914, 9.996, 23.77], [3.158, 0.905, 23.286], [0.163, 8.269, 14.516], [8.414, 9.999, 23.773], [8.414, 8.563, 25.305], [6.673, 3.518, 20.216], [3.164, 8.878, 23.481], [6.663, 0.908, 23.291], [3.164, 7.411, 24.877], [-0.491, 0.712, 21.085], [6.306, 1.707, 21.247], [-0.34, 2.157, 24.877], [4.101, 0.956, 17.696], [4.907, 3.306, 25.3], [-0.385, 6.261, 21.16], [6.611, 5.612, 21.014], [7.708, -0.197, 18.182], [6.665, 7.412, 24.878], [2.866, 8.338, 20.454], [4.911, 4.746, 23.776], [1.411, 4.747, 23.782], [3.388, 6.531, 21.131], [1.487, 5.388, 21.478], [-0.337, 7.413, 24.882], [8.411, 0.867, 25.248], [8.072, 7.19, 21.039], [8.376, 1.982, 21.368], [8.582, 6.228, 17.022], [8.413, 4.749, 23.783], [6.666, 6.157, 23.295], [2.668, 5.568, 17.354], [-0.113, 7.686, 19.818], [0.192, 2.538, 20.436], [6.663, 3.631, 23.49], [6.667, 8.88, 23.485], [3.999, 2.918, 17.956], [1.413, 6.118, 25.253], [2.435, 0.796, 19.116], [1.408, 0.864, 25.238], [-0.338, 3.633, 23.495], [4.916, 6.116, 25.248], [8.617, 7.152, 18.775], [1.366, -0.124, 21.532], [3.158, 3.628, 23.485], [6.661, 2.16, 24.877], [8.41, 3.308, 25.309], [3.322, -0.145, 20.7], [8.527, 3.119, 18.08], [-0.341, 6.16, 23.299], [1.673, 4.916, 15.642], [4.292, 7.831, 13.385], [8.493, 9.858, 21.738], [4.591, 5.499, 16.68], [-0.495, 4.406, 16.748], [8.55, 8.065, 15.439], [4.351, 1.782, 20.706], [4.443, 1.255, 15.511], [2.459, 3.265, 19.939], [0.386, -0.15, 13.837], [2.453, 7.511, 17.438], [9.154, 5.617, 14.542], [0.888, 6.15, 13.644], [4.357, 1.195, 11.511], [1.115, 9.208, 18.361], [4.471, 9.82, 18.849], [5.037, 7.696, 18.161], [-1.003, 0.275, 19.199], [8.523, 4.794, 21.676], [-0.969, 5.317, 19.469], [6.171, 3.925, 17.736], [6.96, 7.655, 12.716], [6.724, 5.947, 19.004], [7.75, 5.114, 13.032], [6.276, 1.247, 17.484], [3.107, 9.638, 14.237], [8.961, 0.19, 15.012], [1.305, 4.346, 18.226], [3.966, 3.985, 14.548], [6.815, 1.095, 15.066]]}, "run_times": ["melt and quench of 2 cells with the learned potential PET-MAD, 64 runs (174 atoms): 2,395 to 6,739 s each on 4 vCPUs (AMD EPYC, Intel Xeon).", "r²SCAN relaxation, 128 runs (174 atoms): 139 to 1,175 s each on 16 vCPUs (AMD EPYC, Intel Xeon).", "HSE06 single point, 4 runs (174 atoms): 492 to 1,382 s each on 16 vCPUs (AMD EPYC, Intel Xeon)."]}